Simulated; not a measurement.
{"formula": "Ce3CrN6", "space_group": "Cmc2_1", "property": "orbital make-up of the electronic states", "method": {"name": "r²SCAN, with Löwdin's projections of the states", "program": "our DFT code", "known_error": "In our tests on 61 crystals, our DFT code and VASP agreed within 0.05 eV on a centre and 1 point on a share nine times in ten, but another choice of orbitals often changes a share by 10 to 60% of itself, and typically moves a centre by 0.1 eV, or by 0.3 for an early metal's d and 0.7 for a metal's p."}, "notes": ["Our DFT code projects the states on free atoms' orbitals, made orthogonal by Löwdin's method, and our own script averages over energy, so counts and shares are approximate.", "A shell's centre is the mean energy of the middle 80% of its filled states, over all its element's atoms, and its marks are the means around their 10% and 90% points. Its count includes its share of the bonds, so a formally empty shell has one too.", "What a shell has below the lowest energy that is counted, as in the 2s bands of N, O and F, is left out, so its count can be short.", "Energies are from the valence-band top, and states are counted down to −12 eV. A shell may have gaps between its marks, so its centre is a mean and needn't be a level. Weight in a distant band can pull a mark far out, and the centre too.", "The shares of the highest filled and the lowest empty state are means over any states that are degenerate with them. Those within 0.3 eV can differ, since a flatter band nearby can outweigh that state.", "The rest of the states lies in shells that aren't named, such as most elements' outer s, or in no orbital, as between the atoms. Most metals' empty p shells aren't projected on, so their neighbours' counts and shares take in part of that weight.", "The d shell of Ce is wide enough to take in part of the neighbours' states, so its weight in the filled states can be too high.", "These states are calculated without spin–orbit coupling, which would split Ce 4f.", "The remaining notes are on the crystal's structure and ground state.", "The gap in r²SCAN is typically 20 to 30% too narrow, by our tests."], "structure": {"cell": {"a": 9.1, "b": 11.562, "c": 5.462}, "sites": [["Ce", "4a", 0, 0.1046, 0], ["Ce", "8b", 0.1992, 0.3942, 0.0241], ["Cr", "4a", 0, 0.3047, 0.5791], ["N", "4a", 0, 0.2914, 0.2591], ["N", "4a", 0, 0.4427, 0.6923], ["N", "8b", 0.1469, 0.2416, 0.7279], ["N", "8b", 0.1599, 0.0083, 0.269]], "relaxed_in": "r²SCAN", "starting_structure": "a calculated one from the Alexandria database"}, "values": {"filled_shells": {"Ce 5d": {"electrons_per_atom": 1.7, "centre_eV": -2.53, "lower_mark_eV": -6.6, "upper_mark_eV": -1.0}, "Ce 4f": {"electrons_per_atom": 1.0, "centre_eV": -0.96, "lower_mark_eV": -2.5, "upper_mark_eV": -0.2}, "Cr 3d": {"electrons_per_atom": 4.1, "centre_eV": -3.37, "lower_mark_eV": -4.0, "upper_mark_eV": -1.9}, "N 2p": {"electrons_per_atom": 3.8, "centre_eV": -2.02, "lower_mark_eV": -3.7, "upper_mark_eV": -0.5}}, "shares_within_0.3_eV_of_the_valence_band_top_percent": {"N 2p": 66, "Ce 4f": 26, "Ce 5d": 4, "Cr 3d": 1, "the rest": 4}, "shares_within_0.3_eV_of_the_conduction_band_bottom_percent": {"Ce 4f": 92, "Cr 3d": 4, "Ce 5d": 2, "N 2p": 2, "the rest": 1}, "shares_of_the_highest_filled_state_percent": {"N 2p": 60, "Ce 4f": 33, "Ce 5d": 3, "Cr 3d": 2, "the rest": 2}, "shares_of_the_lowest_empty_state_percent": {"Ce 4f": 85, "Cr 3d": 7, "Ce 5d": 4, "N 2p": 2, "the rest": 1}}, "ground_state": {"method": "r²SCAN", "program": "our DFT code", "energy_above_hull_meV_per_atom": 0, "magnetic_order": "none"}, "run_times": {"this_property": ["Our DFT code, r²SCAN single point with density of states (20 atoms, 80 k-points, 640-point k-mesh for the density of states): 1.7 min on 16 vCPUs (Intel Xeon)."]}}